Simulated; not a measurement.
{"formula": "ZrTi3Ru2", "space_group": "P4/mmm", "property": "optical response and colour of a metal", "method": {"name": "r²SCAN", "program": "dft", "known_error": "In our tests on 21 metals, its reflectance near 633 nm missed the measured one by 4 percentage points in the median, but by 19 to 28 in copper, TiN and AuAl₂, and in an earlier test by 38 in VN."}, "notes": ["The spectrum is that of independent particles, without local fields or spin–orbit coupling. The free electrons' damping isn't calculated, but taken as 0.1 eV. The transitions between bands are smeared by 0.1 eV, and their lifetimes, which would smooth peaks and dips, are left out.", "A reflectance is a flat surface's at normal incidence, and the colour is that of its mirror reflection in daylight. They and ε are means over polarisations. The film is free-standing and has that mean ε, and the sunlight is AM1.5G. The sphere is far smaller than the wavelength, and a value for a range is a mean over photon energy. The dip is the lowest clear local minimum from 390 to 750 nm, and its place is only rough.", "The lowest plasmon is taken as the first energy at which ε₁ rises through zero with an ε₂ under 2, or under 5 if that zero is sharp. The strongest peak of energy loss can lie far higher. Over 8 eV ε₁ often grazes zero, so the plasmon can be many eV wide, and another zero could have counted. Its energy hasn't been tested against measurement."], "values": {"unscreened_plasma_energy_of_free_electrons_eV": 3.83, "least_unscreened_plasma_energy_over_polarisations_eV": 3.07, "polarisation_of_plasmon_and_onset": "across c", "lowest_plasmon_eV": 10.1, "interband_onset_eV": null, "reflectance_percent": {"450 nm": 58, "550 nm": 56, "633 nm": 59, "650 nm": 59}, "permittivity_at_633_nm": {"ε1": 4.3, "ε2": 32}, "dip_in_reflectance": {"wavelength_nm": 490, "reflectance_percent": 54}, "interband_ε2": {"0.5 eV": 58, "0.75 eV": 46, "1 eV": 33, "1.25 eV": 36, "1.5 eV": 36, "2 eV": 31, "3 eV": 26, "5 eV": 11}, "colour_CIELAB": {"L*": 80, "a*": 3, "b*": 0, "C*": 3}, "sunlight_absorbed_by_an_opaque_piece_percent": 41, "daylight_through_a_10_nm_film_percent": 16, "width_of_hyperbolic_range_eV": 0.0, "absorption_of_a_small_sphere_in_water_um2_per_um3": {"400 to 700 nm": 8.9, "700 to 1350 nm": 3.5}, "mean_interband_ε2_from_800_to_2500_nm": 40}, "structure": {"cell": {"a": 3.09, "c": 10.153}, "sites": [["Zr", "1a", 0, 0, 0], ["Ti", "1d", 0.5, 0.5, 0.5], ["Ti", "2h", 0.5, 0.5, 0.202], ["Ru", "2g", 0, 0, 0.3487]], "relaxed_in": "r²SCAN", "starting_structure": "a calculated one from the Alexandria database"}, "ground_state": {"method": "r²SCAN", "program": "dft", "energy_above_hull_meV_per_atom": 43, "magnetic_order": "none"}, "notes_on_the_results": {"notes": ["The free electrons' plasma energy is 3.83 eV (4.2 across c and 3.1 along c). The plasmon is given for light polarised across c, where the crystal conducts best. That polarisation's ε₁ first rises through zero at 0.95 eV, but with an ε₂ of 33 that is too damped to count as a plasmon. The lowest zero that is sharp, or has little loss, is the plasmon at 10.10 eV.", "For light polarised across c, the ε₂ of the transitions between bands is already over 1 at 0.3 eV, the lowest energy that is looked at, so no onset is given. A clear window, in which it stays under 1 just above the plasmon, is looked for only where the plasmon lies under 5 eV.", "The absorption of a small sphere of it in water has no strong, clear peak between 0.5 and 5 eV, but rises to 38 μm² per μm³ by 5 eV. The sphere's plasmon needs ε₁ near −3.5 and a small ε₂.", "From 3.38 eV to 3.66 eV, ε₁ is negative for one polarisation and positive for another, and that is the widest of several such stretches. But to count as hyperbolic it has to be larger in size than ε₂ in both, and no such range is 0.05 eV wide. Within that stretch it comes nearest at 3.52 eV, where ε is −4.9 + 21i across c and 0.98 + 20i along c."]}, "run_times": {"this_property": ["r²SCAN single point with independent-particle optics (6 atoms, 588 k-points, 147-point k-mesh for the optics, 101 bands, k·p interpolation between the k-points): 49 s on 4 vCPUs (AMD EPYC)."]}}